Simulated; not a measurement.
{"step": "the O vacancy + H₂ → 2 H on its cations", "site": "a vacancy of O", "place": "5.2 Å into the amorphous Al₂O₃ from interface 1, amorphous In₃GaZn₂O₈ under amorphous Al₂O₃", "stack": "amorphous Al₂O₃ on amorphous In₃GaZn₂O₈", "series": ["the reactions of one O vacancy (at O79, a vacancy of O) in a stack of amorphous Al₂O₃ on amorphous In₃GaZn₂O₈, by the reagent", "the step the O vacancy + H₂ → 2 H on its cations, at the O vacancy of amorphous Al₂O₃ in a stack of amorphous Al₂O₃ on amorphous In₃GaZn₂O₈, by its depth at interface 1, amorphous In₃GaZn₂O₈ under amorphous Al₂O₃", "the O vacancy + H₂ → 2 H on its cations, at the vacancy that O79 leaves in a stack of amorphous Al₂O₃ on amorphous InGa₃Zn₂O₈, and in stacks made from the same glass, by the channel's share of In among In and Ga"], "model": "The clean cell has 270 atoms and is 11.0 × 11.0 Å in the plane. It repeats 15 Å of amorphous In₃GaZn₂O₈ and 12 Å of amorphous Al₂O₃, with no vacuum. The periodic stack has 15 Å of amorphous In₃GaZn₂O₈ and 12 Å of amorphous Al₂O₃, with two abrupt interfaces and no hydrogen. Both glasses were melted and quenched together, with walls to keep their cations from mixing, on the learned potential NEP89, and then annealed on the learned potential PET-MAD, while a restraint kept the layers from polarising along the normal. This one was chosen from 8 that r²SCAN relaxed, by their energies, gaps, built-in fields and odd coordinations. It was quenched as InGaZnO₄, and In then replaced half of the Ga, evenly in depth and on the sites with more neighbours. r²SCAN aged it by keeping whichever of 882 local disturbances lowered it, and relaxed its atoms and its period at a fixed area. The glass rearranged on that replacement, with atoms moving by up to 2.1 Å, so a site may have other neighbours than in the InGaZnO₄ stack. It is one model of many possible local structures.", "method": "Plane-wave PAW DFT in our DFT code, with waves that fade out about a cutoff of 510 eV and end at 561, the one k-point (¼, ¼, ¼) and 0.01 eV of Gaussian smearing. A model of springs sketched routes for this step, with its possible partners and the sides from which they meet. A learned potential followed those, and proposed 2 routes. The meta-GGA r²SCAN took a single point at each one's top, and relaxed the ends of each, with all atoms free in a fixed lattice. It ran a climbing-image nudged elastic band of five inner images on 1 of them. The values in the screened hybrid HSE06, the double range-separated hybrid HISS, r²SCAN+rVV10 and the GGA RPBE are single points on r²SCAN's structures. The periodic images of each stage's fitted dipole are removed by this study's own model of layered dielectrics. Every functional's start, top and end were solved with a search for lower electronic states. This is one step at one site of one model, and another mechanism can be lower. The energies have no vibrations, tunnelling or temperature.", "known_errors": "Against 10 measured activation energies of H₂'s reaction with dangling bonds and of the H's loss, with zero-point terms, HSE06 was 0.35 eV off on average (16% of their size). That missed our marks, but beat predicting no change between like cases. The others' mean misses were: HISS 0.36 eV (17%), r²SCAN 0.39 eV (18%). At the Si and Ge of a channel, its barriers counted from H₂ in the gas were on average 0.33 eV too low (21%), and its energies to free an H atom 0.48 eV too high (18%). Some of the measured barriers count from H₂ dissolved in the oxide, which could move that first error by 0.1 eV (6%) either way. Those are all in Si, SiGe, SiC or SiO₂, and no other material's, passivant's or step's energy was checked. In 162 cases drawn at random, a wider search from another seed found a top over 0.1 eV lower in r²SCAN for 11, by up to 1.05 eV (65% of its barrier). In 124 cases, VASP's r²SCAN barrier on the same structures differed by 0.01 eV on average (0.9%). A site alone was relaxed once from the clean stack's structure, with no search for lower forms. ", "notes": ["In r²SCAN an atom over 5 Å away moves by over 0.4 Å between the ends, so the energies may include a change in the stack itself.", "The hybrids' values are single points on r²SCAN's path.", "In HSE06, HISS, r²SCAN, r²SCAN+rVV10 and RPBE the start has two electrons in the stack's own bands, or on atoms further from the site. Its energy then may depend on this thin cell, so no barrier or reaction energy uses it.", "In HSE06, HISS, r²SCAN, r²SCAN+rVV10 and RPBE the top has an electron in the stack's own bands, or on atoms further from the site. Its energy then may depend on this thin cell, so no barrier or reaction energy uses it."], "conventions": "The reaction energy is the end's less the start's. Each is this route's own local minimum, with the reactants or the products side by side, and their lowest form can lie well under it. Atoms keep their numbers in the clean stack, but for added ones and the site's own H, which follow those, and z runs across the layers. Each near atom is given in one periodic image, so a bond may cross the cell's edge. An IAO charge is an atom's charge in our DFT code's intrinsic atomic orbitals.", "bonds_in_r²SCAN": {"broken": ["Ga11–O264", "Ga15–O203", "Zn44–O104", "Zn46–O77", "Zn46–O128", "O62–Al154", "O73–Al151", "O134–Al171", "Al165–O222", "H271–H272"], "formed": ["Zn44–O264", "Zn46–O136", "O134–Al179", "Al151–O233", "Al154–H271", "Al165–H272", "Al170–O222"]}, "eV over the neutral site alone and H₂ in the gas": {"end": {"HSE06": -0.53, "HISS": -0.64, "r²SCAN": -0.71, "r²SCAN+rVV10": -0.81, "RPBE": -0.23}}, "paths": {"r²SCAN": {"note": "These energies are of the electronic state that the band followed. With the atoms unmoved, the search for lower states lowered the top by 0.45 eV. Only the start, top and end were searched.", "distance_along_it_angstrom": [0.0, 1.0, 2.1, 3.66, 4.82, 5.79, 6.81], "uncorrected_energy_eV": [0.0], "lengths_angstrom": {"Ga11–O264": [2.27, 2.28, 2.22, 2.61, 2.69, 2.69, 2.72], "Ga15–O203": [2.25, 2.26, 2.33, 2.5, 2.59, 2.65, 2.76], "Zn44–O104": [2.19, 2.19, 2.15, 2.37, 2.55, 2.62, 2.64], "Zn44–O264": [2.41, 2.4, 2.48, 2.18, 2.08, 2.04, 2.04], "Zn46–O77": [2.15, 2.15, 2.16, 2.56, 2.67, 2.74, 2.74], "Zn46–O128": [2.29, 2.28, 2.31, 2.97, 3.08, 3.12, 3.2], "Zn46–O136": [2.96, 2.97, 2.95, 2.35, 2.24, 2.17, 2.14], "O62–Al154": [2.01, 2.0, 2.0, 2.02, 2.82, 2.96, 3.02], "O73–Al151": [1.94, 1.94, 2.83, 3.0, 3.1, 3.17, 3.1], "O134–Al171": [2.06, 2.06, 2.06, 2.67, 2.67, 2.77, 2.8], "O134–Al179": [2.7, 2.7, 2.71, 2.11, 2.1, 2.06, 2.06], "Al151–O233": [2.74, 2.74, 2.06, 2.02, 2.01, 2.0, 1.98], "Al154–H271": [2.4, 2.55, 2.72, 2.61, 1.78, 1.58, 1.61], "Al156–H271": [2.15, 2.1, 2.05, 2.07, 2.29, 2.64, 2.92], "Al161–H272": [2.42, 2.74, 2.94, 2.61, 2.31, 2.16, 2.33], "Al165–O222": [2.08, 2.06, 2.07, 2.07, 2.2, 2.63, 3.03], "Al165–H272": [3.07, 2.95, 3.44, 3.04, 2.63, 1.93, 1.86], "Al170–O222": [2.84, 2.85, 2.84, 2.8, 2.73, 2.58, 2.1], "Al174–H271": [3.19, 2.64, 2.58, 2.5, 2.4, 2.06, 2.27], "H271–H272": [0.76, 0.75, 0.76, 0.75, 1.06, 1.92, 2.05]}}}, "hydrogen's_vibrations_in_r²SCAN": {"moving_atoms_with_all_others_held": ["H271", "H272"], "harmonic_modes_per_cm": {"start": [299, 397, 588, 678, 919, 4103], "top": ["332i", 550, 759, 899, 940, 1152], "end": [572, 880, 979, 1272, 1461, 1885]}, "zero_point_energy_to_add_eV": {"barrier": {"H": -0.166, "D": -0.118}, "reverse_barrier": {"H": -0.17, "D": -0.121}, "reaction_energy": {"H": 0.004, "D": 0.003}}}, "electrons_in_HSE06": {"gap of amorphous In₃GaZn₂O₈, eV": 2.26, "start": {"iao_charges": {"H271": 0.13, "H272": -0.01, "Al154": 1.3, "Al156": 1.28, "Al161": 1.36, "Al174": 1.35}}, "top": {"iao_charges": {"H271": -0.1, "H272": -0.07, "Al154": 1.17, "Al156": 1.26, "Al161": 1.35, "Al174": 1.33}, "hirshfeld_spins": {"H272": 0.24, "Al154": 0.19, "H271": 0.16, "Al156": 0.08}}, "end": {"iao_charges": {"H271": -0.28, "H272": -0.28, "Al154": 1.2, "Al156": 1.23, "Al161": 1.33, "Al174": 1.34}, "localised orbitals over the valence edge of amorphous In₃GaZn₂O₈": [{"eV": 0.28, "spin": "both", "filling": 1.0, "largest_shares": {"H272": 0.35, "H271": 0.15, "O212": 0.1}}]}}, "ends_in_r²SCAN": {"start": [{"atom": "H271", "bonds_angstrom": {"H272": 0.758}}, {"atom": "H272", "bonds_angstrom": {"H271": 0.758}}, {"atom": "Al154", "bonds_angstrom": {"O205": 1.745, "O215": 1.775, "O210": 1.811, "O98": 1.965, "O62": 2.011}}, {"atom": "Al156", "bonds_angstrom": {"O239": 1.75, "O212": 1.774, "O228": 1.778, "O196": 1.792}, "bond_angles_degrees": [91.0, 91.1, 100.3, 101.6, 104.5, 156.7]}, {"atom": "Al161", "bonds_angstrom": {"O71": 1.78, "O217": 1.787, "O244": 1.804, "O255": 1.807}, "bond_angles_degrees": [95.5, 99.4, 107.4, 111.1, 112.7, 130.6]}, {"atom": "Al174", "bonds_angstrom": {"O196": 1.736, "O270": 1.753, "O217": 1.787, "O98": 1.849}, "bond_angles_degrees": [90.6, 106.1, 112.4, 113.4, 114.5, 117.0]}], "end": [{"atom": "H271", "bonds_angstrom": {"Al154": 1.612}}, {"atom": "H272", "bonds_angstrom": {"Al156": 1.765, "Al165": 1.858}, "bond_angles_degrees": [100.4]}, {"atom": "Al154", "bonds_angstrom": {"H271": 1.612, "O205": 1.765, "O215": 1.771, "O210": 1.846, "O98": 2.089}}, {"atom": "Al156", "bonds_angstrom": {"O212": 1.763, "H272": 1.765, "O196": 1.818, "O239": 1.821, "O228": 1.834}}, {"atom": "Al161", "bonds_angstrom": {"O217": 1.828, "O71": 1.844, "O244": 1.85, "O255": 1.873}, "bond_angles_degrees": [90.9, 96.6, 98.0, 100.9, 108.2, 150.8]}, {"atom": "Al174", "bonds_angstrom": {"O196": 1.741, "O217": 1.781, "O270": 1.788, "O98": 1.859}, "bond_angles_degrees": [87.3, 108.3, 112.0, 113.5, 114.0, 118.5]}]}, "near_atoms_in_r²SCAN_angstrom": {"start": {"H272": [-0.18, 0.22, -0.39], "H271": [-0.01, -0.37, -0.83], "Al156": [1.76, 0.84, -0.65], "Al161": [-2.06, 0.39, 1.13], "O212": [1.9, 0.45, 1.07], "O71": [-2.02, -1.26, 0.47], "O244": [-0.79, 0.66, 2.39], "O196": [0.95, 2.43, -0.55], "Al165": [0.89, -0.03, 2.48], "O228": [2.28, -0.69, -1.4], "Al154": [-0.58, 0.37, -3.04], "O217": [-1.84, 1.97, 0.33], "O251": [0.22, -1.85, 2.17], "Al174": [-0.73, 2.73, -0.85], "O205": [0.1, -1.2, -2.74], "O210": [1.08, 1.08, -2.94], "O98": [-1.27, 2.14, -2.51], "Al171": [2.0, -0.48, -3.29], "O239": [3.28, 1.59, -1.06], "Al183": [0.01, -2.87, -2.19], "O255": [-3.71, 0.37, 1.86], "O215": [-2.3, 0.02, -3.31], "O222": [1.75, 1.72, 3.18], "Al189": [2.83, 3.26, -0.61], "Al160": [-1.4, 1.69, 3.73], "Al176": [4.35, 0.19, -1.5], "O270": [-1.08, 4.39, -1.31], "Al151": [-2.96, 3.27, 1.23], "Al191": [-3.92, -0.88, 3.1], "Al182": [1.14, 1.83, -4.62], "Al192": [-2.32, 1.69, -4.09], "O73": [-2.78, 2.53, 3.01], "Al157": [-1.38, 4.08, -3.06], "O62": [-0.63, 1.17, -4.89], "Al170": [3.14, -0.39, 4.48], "O134": [1.8, 0.26, -5.19], "O233": [-3.36, 5.39, -0.47], "Al179": [-0.65, -0.09, -6.26], "O136": [-2.87, -3.36, 5.26], "Ga11": [-2.04, -2.37, -6.27], "O264": [-1.47, -4.52, -5.84], "Zn46": [-0.39, -3.76, 6.84], "O128": [1.09, -2.08, 7.31], "Zn44": [-2.29, -4.86, -8.09], "O77": [0.95, -4.68, 8.24], "Ga15": [2.33, -4.22, 9.42], "O104": [-1.83, -5.03, -10.22], "O203": [1.08, -4.98, 11.12]}, "top, those over 0.1 Å from the start": {"H272": [0.0, 0.0, 0.0], "H271": [-0.53, 0.29, -0.87], "Al156": [1.68, 0.75, -0.47], "Al161": [-2.0, 0.44, 1.06], "O212": [2.01, 0.4, 1.21], "O228": [2.22, -0.76, -1.29], "Al154": [-0.69, 0.28, -2.64], "O217": [-1.94, 2.07, 0.29], "O205": [0.08, -1.31, -2.69], "O210": [0.96, 0.94, -3.06], "O98": [-1.31, 2.2, -2.6], "Al171": [1.86, -0.65, -3.1], "O239": [3.18, 1.52, -1.04], "Al183": [-0.02, -2.97, -2.19], "O215": [-2.24, 0.0, -3.46], "O222": [1.85, 1.7, 3.28], "Al160": [-1.4, 1.58, 3.82], "Al151": [-3.11, 3.55, 0.74], "Al182": [1.06, 1.77, -4.63], "Al192": [-2.21, 1.67, -4.25], "O73": [-2.94, 2.23, 3.54], "O62": [-0.65, 1.49, -5.19], "O134": [1.56, 0.34, -5.57], "O233": [-3.39, 5.19, -0.37], "Al179": [-0.38, 0.02, -6.3], "O136": [-2.75, -3.44, 5.32], "Ga11": [-2.07, -2.09, -6.33], "O264": [-1.57, -4.69, -5.87], "Zn46": [-0.93, -3.94, 6.54], "O128": [1.26, -1.98, 7.42], "Zn44": [-2.39, -4.8, -7.78], "Ga15": [2.42, -4.13, 9.26], "O104": [-1.81, -4.92, -10.26], "O203": [1.01, -5.03, 11.24]}, "end, those over 0.1 Å from the start": {"H272": [0.27, -0.23, 0.31], "H271": [-1.2, 0.41, -0.98], "Al156": [1.64, 0.69, -0.32], "Al161": [-1.91, 0.38, 0.87], "O212": [2.12, 0.51, 1.37], "O71": [-2.05, -1.42, 0.51], "O196": [0.88, 2.33, -0.49], "Al165": [0.74, -0.35, 2.11], "O228": [2.26, -0.77, -1.23], "Al154": [-0.78, 0.22, -2.52], "O217": [-1.95, 2.12, 0.33], "O251": [0.23, -2.11, 2.11], "Al174": [-0.78, 2.64, -0.91], "O205": [0.06, -1.34, -2.54], "O210": [0.86, 0.88, -3.05], "O98": [-1.35, 2.22, -2.63], "Al171": [1.81, -0.66, -3.0], "O239": [3.13, 1.49, -0.99], "Al183": [-0.04, -3.02, -2.13], "O255": [-3.58, 0.37, 1.71], "O215": [-2.24, -0.03, -3.49], "O222": [2.31, 1.74, 3.63], "Al189": [2.74, 3.16, -0.55], "Al160": [-1.34, 1.52, 3.74], "Al176": [4.22, 0.14, -1.47], "Al151": [-3.08, 3.53, 0.75], "Al191": [-3.79, -0.82, 3.01], "Al182": [1.01, 1.73, -4.59], "Al192": [-2.21, 1.66, -4.23], "O73": [-2.88, 2.22, 3.56], "O62": [-0.67, 1.53, -5.24], "Al170": [3.05, -0.07, 4.39], "O134": [1.51, 0.34, -5.59], "O233": [-3.4, 5.13, -0.37], "Al179": [-0.39, 0.04, -6.31], "O136": [-2.72, -3.46, 5.35], "Ga11": [-2.08, -2.08, -6.33], "O264": [-1.6, -4.72, -5.87], "Zn46": [-0.99, -3.98, 6.49], "O128": [1.27, -1.92, 7.42], "Zn44": [-2.45, -4.8, -7.72], "Ga15": [2.46, -4.05, 9.2], "O104": [-1.83, -4.89, -10.28], "O203": [0.96, -5.02, 11.3]}}, "run_times": ["r²SCAN relaxation in our DFT code (270 atoms): 64 s on 16 vCPUs (AMD EPYC).", "r²SCAN single point with a search for lower states in our DFT code, 5 runs (269 to 271 atoms): 129 to 450 s each on 16 vCPUs (AMD EPYC).", "sketches of the reaction's routes from a model of springs: 6 s on 2 vCPUs (AMD EPYC).", "searches for saddles and their ends with a learned potential, and not DFT (271 atoms): 66 s on one shared H100.", "r²SCAN single point in our DFT code, 2 runs (271 atoms): 61 to 106 s each on 16 vCPUs (AMD EPYC, Intel Xeon).", "r²SCAN relaxation of a reaction's end in our DFT code, 5 runs (269 to 271 atoms): 148 to 606 s each on 16 vCPUs (AMD EPYC).", "r²SCAN elastic band in our DFT code (271 atoms): 1,843 s on 16 vCPUs (AMD EPYC).", "HSE06 single point with a search for lower states in our DFT code, 3 runs (270 to 271 atoms): 38 to 39 s each on one H100.", "HSE06 single point with a search for lower states in our DFT code, 2 runs (269 to 271 atoms): 37 to 44 s each on one H200.", "HISS single point with a search for lower states in our DFT code, 2 runs (269 to 271 atoms): 54 to 70 s each on one H100.", "HISS single point with a search for lower states in our DFT code, 3 runs (270 to 271 atoms): 56 to 65 s each on one H200.", "RPBE single point with a search for lower states in our DFT code, 5 runs (269 to 271 atoms): 122 to 386 s each on 16 vCPUs (AMD EPYC).", "r²SCAN+rVV10 single point with a search for lower states in our DFT code, 5 runs (269 to 271 atoms): 184 to 349 s each on 16 vCPUs (AMD EPYC).", "r²SCAN displacements of hydrogen in our DFT code, 3 runs (271 atoms): 365 to 847 s each on 16 vCPUs (AMD EPYC)."]}